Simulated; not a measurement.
{"formula": "Ca2NbN3", "space_group": "Cmce", "property": "relaxed structure and formation energy", "method": {"name": "r²SCAN", "program": "dft", "known_error": "On compounds other than oxides and halides in our tests, it missed measured formation enthalpies by 0.06 eV per atom and volumes by 1.6% on average. Its competing phases and elements may have used any of our builds. Put on one zero, their energies agreed within 0.13 meV per atom in nine of ten, but about one magnetic run in fifty ended in another state."}, "notes": ["The hull is built from a list of measured and predicted phases of these elements, in the same method. Most of those were relaxed by a learned potential and then loosely by DFT, which in a few left the potential's cell as it was.", "In our tests the cohesive energies of 22 transition metals missed by 0.4 eV per atom on average, and a compound carries its elements' errors in proportion.", "A label such as Ca1 counts that element's sites, in the structure's order.", "The formation energy is relative to fcc Ca, bcc Nb and N₂ molecules.", "The relaxed crystal is itself among the listed phases, one from the Materials Project.", "The gap in r²SCAN is typically 20 to 30% too narrow, by our tests."], "caution": "Some of these results are doubtful; see the notes after them.", "values": {"formation_energy_eV_per_atom": -1.308, "energy_above_hull_meV_per_atom": 108, "cohesive_energy_eV_per_atom": 5.47, "band_gap_eV": 2.24, "gap_is_direct": true, "least_direct_gap_eV": 2.24, "density_g_per_cm3": 3.84, "volume_Å3_per_atom": 15.52, "magnetic_order": "none", "dimensions_of_bonding": 3, "is_polar": false, "nearest_neighbours_Å": {"Nb–N": 1.89, "Ca–N": 2.37}, "neighbours": {"Ca1": "7 N (3 at 2.37 to 2.62 and 4 at 2.94 to 3.00 Å)", "Ca2": "7 N (5 at 2.40 to 2.64 and 2 at 3.00 Å) [distorted CaN₇ pentagonal bipyramid]", "Nb": "4 N (1 at 1.89, 1 at 1.93 and 2 at 1.96 Å) [NbN₄ tetrahedron, angles 95 to 118°]", "N1": "2 Nb at 1.96 Å (133° apart) and 4 Ca (2 at 2.51 and 2 at 3.00 Å)", "N2": "1 Nb at 1.93 Å and 5 Ca (3 at 2.40 to 2.57 and 2 at 2.94 Å)", "N3": "1 Nb at 1.89 Å and 5 Ca (3 at 2.37 to 2.64 and 2 at 3.00 Å)"}, "shortest_distances_of_other_pairs_Å": {"Ca–Nb": 3.09, "Ca–Ca": 3.37, "Nb–Nb": 3.59}, "lowest_mixture_of_other_formulas": [{"formula": "Ca5NbN5", "space_group": "Pbcm", "share_of_atoms": 0.611, "formation_energy_eV_per_atom": -1.271, "structure_is_by_analogy": true}, {"formula": "CaNb2N4", "space_group": "Cmcm", "share_of_atoms": 0.389, "formation_energy_eV_per_atom": -1.25, "structure_is_by_analogy": true}], "energy_above_that_mixture_meV_per_atom": -45}, "structure": {"cell": {"a": 5.791, "b": 11.081, "c": 11.605}, "sites": [["Ca", "8f", 0, 0.0357, 0.1482], ["Ca", "8f", 0, 0.1272, 0.5797], ["Nb", "8f", 0, 0.2532, 0.3418], ["N", "8e", 0.25, 0.3243, 0.25], ["N", "8f", 0, 0.0804, 0.3628], ["N", "8f", 0, 0.1586, 0.9807]], "relaxed_in": "r²SCAN", "before_relaxation": {"source": "a guess, made by putting other elements into a known structure and scaling its cell", "space_group": "Cmce", "cell": {"a": 5.543, "b": 10.942, "c": 12.245}, "sites": [["Ca", "8f", 0, 0.0561, 0.1452], ["Ca", "8f", 0, 0.1413, 0.5783], ["Nb", "8f", 0, 0.2438, 0.3322], ["N", "8e", 0.25, 0.2746, 0.25], ["N", "8f", 0, 0.0953, 0.3662], ["N", "8f", 0, 0.1671, 0.9423]]}}, "notes_on_the_results": {"notes": ["DFT reaches this structure both by itself and after a learned potential has taken the relaxation's first steps. No distortion of lower symmetry was looked for, except any that an order of spins or orbitals brings, so the crystal may be unstable against one.", "The crystal's relaxation moved far from the starting structure.", "Through its 7 N, Ca1 shares faces with 5 Ca and 1 Nb, edges with 3 Ca, and corners with 5 Ca and 6 Nb. Through its 7 N, Ca2 shares faces with 3 Ca, edges with 5 Ca and 4 Nb, and corners with 7 Ca and 1 Nb. Through its 4 N, Nb shares a face with 1 Ca, edges with 4 Ca, and corners with 7 Ca and 2 Nb (Nb–N–Nb 133°).", "The crystal lies 108 meV per atom above another structure of this formula, one from our own calculations in space group Cc. That structure has a formation energy of −1.416 eV per atom and 13.8 Å³ per atom, and is listed with 12 atoms in its primitive cell. On its own mesh of k-points, that structure's gap is 2.4 eV in r²SCAN.", "No moments survive from a start with parallel spins.", "The band gap is direct, at Γ."]}, "run_times": {"relaxation_and_ground_state": ["The learned potential PET-MAD, first guess at the structure, which DFT may not use (24 atoms): 17 s on 4 vCPUs (Intel Xeon).", "r²SCAN single point, 2 runs (24 atoms, spin-polarised): 21 s (24 k-points) and 21 s (32 k-points) on 4 vCPUs (Intel Xeon).", "r²SCAN single point (24 atoms, 120 k-points): 10 s on 16 vCPUs (AMD EPYC).", "r²SCAN relaxation (24 atoms, 24 k-points, 5 steps): 9 s on 16 vCPUs (AMD EPYC).", "r²SCAN relaxation (24 atoms, 16 k-points, 7 steps): 18 s on 4 vCPUs (AMD EPYC).", "r²SCAN single point with band energies (24 atoms, 24 k-points, bands at 50 k-points): 12 s on 16 vCPUs (AMD EPYC).", "r²SCAN single point with band energies (24 atoms, 24 k-points, bands at 11 k-points): 10 s on 4 vCPUs (AMD EPYC).", "Together these used 14 vCPU-minutes."]}}